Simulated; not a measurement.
{"subject": "A step of wet etching: the Si–Si bond of Si(AsH₂)(SiH₃)(OH)–SiH₃, attacked in water by peracetic acid, as an oxidant, with 3 further water molecules", "context": "The cluster is a free molecule that stands for one site of silicon with arsenic, with no lattice to hold it. The etchant is met in mixtures of HF, H₂O₂ and acetic acid. Clusters and etchants are crossed systematically, so this needn't be a workable etch, and one step's rate isn't a film's etch rate.", "cluster_smiles": "O[Si:1]([SiH3])([AsH2])[SiH3:2]", "etchant_smiles": "[OH:3][O:4]C(C)=O", "numbered_atoms": "1 is the centre, 2 leaves it, and 3 or an atom like it attacks, and parts from 4. Protons on N, O, S and halogens are free to move, so the names are of the starting forms.", "total_charge": 0, "method": {"search": "A learned potential (OrbMol-v2), with a correction for the solvent that we fitted to DFT, searched at random for the complexes, intermediates and saddles, with protons passing directly or by way of the other molecules. It kept only paths on which the named etchant breaks the named bond, though a water may bind the centre too, and which leave the cluster's other bonds whole. So an attack by another of the molecules, on another bond or on a capping group may be faster. Most of that search ran on a quicker network that we taught to copy the potential, which then refined the lowest. All structures are closed shells, so no path by way of radicals, or of the solid's own electrons and holes, was searched.", "structures_and_vibrations": "B3LYP-D4 in PySCF, in a C-PCM continuum of water with SMD's radii (but at least 2 Å for metals), then converged the lowest candidates, followed each saddle downhill to both its ends by relaxations in short steps, and gave the vibrations, by differences of its forces. Its basis is def2-SVP on H to F, and def2-TZVP on heavier atoms without the main groups' f functions, with diffuse functions on N, chalcogens and halogens. Every structure, vibration and energy here is from DFT or beyond. ", "energies": "Final energies are single points by PySCF, in the def2-TZVPD basis with density fitting, in SMD's continuum of water at 25 °C, with SMD18's radii for Br and I and at least 2 Å for each metal. Elements past Kr have def2's scalar-relativistic core potentials, and there is no other relativity, no spin–orbit coupling and no counterpoise correction. The second continuum is C-PCM, with 1.2 times the van der Waals radii (1.32 Å for H, and at least 2.4 Å for metals) and no surface tensions. The values in a vacuum are on the same structures. There most ions with two or more negative charges don't bind their last electrons, which only the basis holds in. CCSD(T) is a composite estimate of its basis limit in a vacuum, with ωB97M-V's solvation energy added: Hartree–Fock in quadruple zeta, MP2's correlation extrapolated from triple and quadruple zeta (both by PySCF), and Psi4's DLPNO-CCSD(T) less its local MP2 in triple zeta, with its normal cut-offs, but for a tight one on pairs and looser ones on triples. The bases are jun-cc-pV(n+d)Z for H, B to F and Al to Cl, cc-pwCVnZ for the d block, and aug-cc-pwCVnZ less its highest diffuse shell for the heavier p block, with core potentials from Cu on. The d block's outer cores and the heavier p block's d shells are correlated, and other cores are frozen. On 14 small reactions of ours, the local approximation was 0.014 eV (0.6% of their mean size) from canonical CCSD(T) on average, and at most 0.04 eV (3%), and bound every complex a little too weakly.", "charges_and_bond_orders": "Charges, Wiberg's bond orders (both in intrinsic atomic orbitals) and frontier levels are ωB97M-V's in SMD. Atoms are numbered by their lines in that point's own structure, and angles are in degrees.", "free_energies": "A free energy adds to each method's energy the zero-point and thermal terms of a rigid rotor and harmonic oscillator, with Grimme's free-rotor entropy for soft modes, at 1 mol/L. Each state is the lowest arrangement that was found for it, with no symmetry number or entropy of conformers, so values are for one bond. Changes of conformer and of hydrogen bonds, the moves of protons away from an intermediate's centre or within the reactants' and products' complexes, and a metal's uptake of water are all taken to be fast.", "barriers_and_rates": "The barrier is the largest rise in free energy along the path, from the separate reactants, their complex, or any intermediate that is reached before that rise's top. B3LYP-D4, with estimated thermal terms, judges which minima off the path are so reached. But where such a minimum seemed deep enough to raise the barrier, and its way in lay within about 30 kJ/mol of that top, ωB97M-V at 25 °C settles it for all methods. Every method's barrier is along the path that is lowest by ωB97M-V, which needn't be its own lowest. Rates are Eyring's, with no tunnelling or recrossing. The continuum is that of pure water at 25 °C at every temperature, which is a rough stand-in for a hot or concentrated bath, and its own entropy is counted in the energy. Bringing molecules together costs a gas's entropy here, so a barrier from the separate reactants probably grows too fast with temperature, by roughly 15 kJ/mol in 100 K, and these rates give no reliable activation energy."}, "known_errors": "These calculations missed their check against measurements, in every method. On 31 measured rates of molecules in water, ωB97M-V's barriers are 13 kJ/mol (17%) off on average, which is over a hundredfold in rate. It orders 49 of 53 clearly different pairs of molecules' rates rightly, but its differences are about as far off as the measured ones are large. Against 19 etch rates of Si, Ge and their compounds, each taken as one site's barrier, it's 27 kJ/mol (30%) off, and orders only 16 of 21 clear pairs rightly, so it doesn't predict selectivities. Its 22 activation energies are 30 kJ/mol (51%) too low on average. No molecule tested an oxidation, fluoride's attack on Si, or any bond of Si or Ge but Si–O, and nothing tested HfO₂, ZrO₂, a low-k film or any III–V compound but AlN. For Si–Si and Si–H bonds, ωB97M-V's barriers are 4 kJ/mol (5%) off on average against five etch rates of silicon, in baths with no oxidant. In our oxidations by peroxides, ωB97M-V is on average 14 kJ/mol (about 12% of the barrier) above CCSD(T) at 100 highest saddles whose O–O is over 1.7 Å, by up to 49, but on average level with it at 292 shorter ones. So a barrier with a long O–O is probably too high, and its choice between two mechanisms with unlike O–O lengths is unreliable. The products' complex is the lowest oxidised form that was found, which may lie further steps beyond the last saddle. In our own tests, three new searches in place of the one, with an earlier and less thorough way of following them up, moved 102 barriers by 4 kJ/mol (6%) on average, 13 of them by over 10, and by at most 26. Converging and vibrating the structures again in a triple-zeta basis on every atom moved 21 smaller cases' barriers by 1.2 kJ/mol (1.4%) on average, and by at most 4. The forces leave out the grid's response. Adding it, on a finer grid, moved 34 structures' free energies by 0.3 kJ/mol on average (0.4% of a typical barrier), and by at most 3.", "separate_reactants": {"about": "The zero of every level is the cluster alone at 1 mol/L, and the etchant together with its waters at 1 mol/L, each in the continuum.", "cluster": {"centre": "Si2", "centre's_charge": 0.63, "centre's_neighbours": [{"atoms": "Si2–Si4", "group": "SiH₃, which leaves", "length_ang": 2.354, "bond_order": 0.95, "charge": 0.35}, {"atoms": "Si2–O1", "group": "OH", "length_ang": 1.679, "bond_order": 0.74, "charge": -0.9, "hydrogen_bonds_accepted": 0, "angle_from_the_leaving_atom": 111}, {"atoms": "Si2–Si3", "group": "SiH₃", "length_ang": 2.343, "bond_order": 0.96, "charge": 0.38, "angle_from_the_leaving_atom": 112}, {"atoms": "Si2–As5", "group": "AsH₂", "length_ang": 2.394, "bond_order": 0.95, "charge": -0.07, "angle_from_the_leaving_atom": 107}], "highest_filled_eV": -8.806, "lowest_empty_eV": 0.796}, "etchant_with_its_waters": {"molecules": "C₂H₄O₃ + 3 H₂O", "highest_filled_eV": -11.032}}, "mechanism": "oxidation in several steps", "lowest_path_found": [{"point": "the reactants' complex", "molecules": "AsSi₃H₉O + C₂H₄O₃ + 3 H₂O", "free_energy_at_25_C_kJ_per_mol": {"ωB97M-V": 17.0, "PBE0-D3(BJ)": 12.0, "r²SCAN-D4": 14.9, "LC-ωPBE-D3(BJ)": 14.1, "ωB97M-V in C-PCM": 25.2}, "energy_without_thermal_terms_by_ωB97M-V_kJ_per_mol": -41.7, "centre": "Si2", "centre's_charge": 0.61, "centre's_neighbours": [{"atoms": "Si2–Si5", "group": "SiH₃, which leaves", "length_ang": 2.351, "bond_order": 0.96, "charge": 0.37}, {"atoms": "Si2–O1", "group": "OH", "length_ang": 1.678, "bond_order": 0.73, "charge": -0.87, "hydrogen_bonds_accepted": 1, "angle_from_the_leaving_atom": 110}, {"atoms": "Si2–Si3", "group": "SiH₃", "length_ang": 2.343, "bond_order": 0.97, "charge": 0.38, "angle_from_the_leaving_atom": 113}, {"atoms": "Si2–As4", "group": "AsH₂", "length_ang": 2.393, "bond_order": 0.94, "charge": -0.07, "angle_from_the_leaving_atom": 107}]}, {"point": "saddle 1", "what": "Between the two ends of its descents, Si2–O6 forms and H23 moves from O6 to O11.", "unstable_mode_per_cm": "102i", "that_mode_mostly_changes": ["Si2–O6", "O6–H23"], "free_energy_at_25_C_kJ_per_mol": {"ωB97M-V": 74.1, "PBE0-D3(BJ)": 73.8, "r²SCAN-D4": 65.5, "LC-ωPBE-D3(BJ)": 76.2, "ωB97M-V in C-PCM": 79.6}, "energy_without_thermal_terms_by_ωB97M-V_kJ_per_mol": 11.4, "centre": "Si2", "centre's_charge": 0.71, "centre's_neighbours": [{"atoms": "Si2–Si5", "group": "SiH₃, which leaves", "length_ang": 2.348, "bond_order": 0.95, "charge": 0.35}, {"atoms": "Si2–O1", "group": "OH", "length_ang": 1.701, "bond_order": 0.69, "charge": -0.86, "hydrogen_bonds_accepted": 1, "angle_from_the_leaving_atom": 118}, {"atoms": "Si2–Si3", "group": "SiH₃", "length_ang": 2.353, "bond_order": 0.94, "charge": 0.35, "angle_from_the_leaving_atom": 118}, {"atoms": "Si2–As4", "group": "AsH₂", "length_ang": 2.482, "bond_order": 0.82, "charge": -0.22, "angle_from_the_leaving_atom": 95}, {"atoms": "Si2–O6", "group": "O(O)", "length_ang": 2.191, "bond_order": 0.22, "charge": -0.49, "hydrogen_bonds_accepted": 1, "angle_from_the_leaving_atom": 88}], "other_changing_bonds": [{"atoms": "O6–H23", "length_ang": 1.363, "bond_order": 0.29}, {"atoms": "O11–H23", "length_ang": 1.094, "bond_order": 0.55}]}, {"point": "intermediate 1", "what": "an adduct", "molecules": "AsSi₃C₂H₁₂O₄⁻ + H₃O⁺ + 2 H₂O", "free_energy_at_25_C_kJ_per_mol": {"ωB97M-V": 69.1, "PBE0-D3(BJ)": 67.6, "r²SCAN-D4": 52.5, "LC-ωPBE-D3(BJ)": 77.0, "ωB97M-V in C-PCM": 72.9}, "energy_without_thermal_terms_by_ωB97M-V_kJ_per_mol": 2.5, "centre": "Si2", "centre's_charge": 0.81, "centre's_neighbours": [{"atoms": "Si2–Si5", "group": "SiH₃, which leaves", "length_ang": 2.368, "bond_order": 0.9, "charge": 0.33}, {"atoms": "Si2–O1", "group": "OH", "length_ang": 1.72, "bond_order": 0.65, "charge": -0.84, "hydrogen_bonds_accepted": 1, "angle_from_the_leaving_atom": 123}, {"atoms": "Si2–Si3", "group": "SiH₃", "length_ang": 2.349, "bond_order": 0.93, "charge": 0.32, "angle_from_the_leaving_atom": 119}, {"atoms": "Si2–As4", "group": "AsH₂", "length_ang": 2.587, "bond_order": 0.68, "charge": -0.3, "angle_from_the_leaving_atom": 89}, {"atoms": "Si2–O6", "group": "O(O)", "length_ang": 1.851, "bond_order": 0.43, "charge": -0.52, "hydrogen_bonds_accepted": 1, "angle_from_the_leaving_atom": 84}]}, {"point": "saddle 2", "what": "Between the two ends of its descents, Si5–O6 forms, Si2–Si5 breaks and O6–O7 breaks.", "unstable_mode_per_cm": "418i", "that_mode_mostly_changes": ["O6–O7", "Si5–O6"], "free_energy_at_25_C_kJ_per_mol": {"ωB97M-V": 87.0, "PBE0-D3(BJ)": 76.5, "r²SCAN-D4": 44.7, "LC-ωPBE-D3(BJ)": 103.7, "ωB97M-V in C-PCM": 92.5}, "energy_without_thermal_terms_by_ωB97M-V_kJ_per_mol": 21.8, "centre": "Si2", "centre's_charge": 0.85, "centre's_neighbours": [{"atoms": "Si2–Si5", "group": "SiH₃, which leaves", "length_ang": 2.414, "bond_order": 0.79, "charge": 0.34}, {"atoms": "Si2–O1", "group": "OH", "length_ang": 1.722, "bond_order": 0.64, "charge": -0.84, "hydrogen_bonds_accepted": 1, "angle_from_the_leaving_atom": 127}, {"atoms": "Si2–Si3", "group": "SiH₃", "length_ang": 2.355, "bond_order": 0.92, "charge": 0.31, "angle_from_the_leaving_atom": 118}, {"atoms": "Si2–As4", "group": "AsH₂", "length_ang": 2.546, "bond_order": 0.7, "charge": -0.27, "angle_from_the_leaving_atom": 92}, {"atoms": "Si2–O6", "group": "O(O)", "length_ang": 1.781, "bond_order": 0.5, "charge": -0.53, "hydrogen_bonds_accepted": 1, "angle_from_the_leaving_atom": 76}], "other_changing_bonds": [{"atoms": "Si5–O6", "length_ang": 2.623, "bond_order": 0.12}, {"atoms": "O6–O7", "length_ang": 1.593, "bond_order": 0.79}]}, {"point": "the products' complex", "molecules": "AsSi₃H₉O₂ + C₂H₄O₂ + 3 H₂O", "free_energy_at_25_C_kJ_per_mol": {"ωB97M-V": -509.9, "PBE0-D3(BJ)": -483.7, "r²SCAN-D4": -493.8, "LC-ωPBE-D3(BJ)": -500.1, "ωB97M-V in C-PCM": -507.8}, "energy_without_thermal_terms_by_ωB97M-V_kJ_per_mol": -576.8, "centre": "Si2", "centre's_charge": 1.17, "centre's_neighbours": [{"atoms": "Si2–Si5", "group": "SiH₃(O), which leaves", "length_ang": 3.179, "bond_order": 0, "charge": 1.03}, {"atoms": "Si2–O1", "group": "OH", "length_ang": 1.649, "bond_order": 0.77, "charge": -0.91, "hydrogen_bonds_accepted": 1}, {"atoms": "Si2–Si3", "group": "SiH₃", "length_ang": 2.345, "bond_order": 0.92, "charge": 0.33}, {"atoms": "Si2–As4", "group": "AsH₂", "length_ang": 2.382, "bond_order": 0.91, "charge": -0.12}, {"atoms": "Si2–O6", "group": "O(Si)", "length_ang": 1.646, "bond_order": 0.71, "charge": -1.01, "hydrogen_bonds_accepted": 0}]}], "barrier": {"at_25_C_kJ_per_mol": {"ωB97M-V": 87.0, "PBE0-D3(BJ)": 76.5, "r²SCAN-D4": 65.5, "LC-ωPBE-D3(BJ)": 103.7, "ωB97M-V in C-PCM": 92.5}, "range_over_the_methods_kJ_per_mol": 38.2, "that_range_as_percent_of_ωB97M-V's_barrier": 44, "by_ωB97M-V_it_runs": "from the separate reactants to saddle 2", "its_parts_by_ωB97M-V_kJ_per_mol": {"energy_in_a_vacuum": 20.0, "the_continuum": 1.8, "zero_point_energy": 6.2, "thermal_enthalpy": -2.8, "minus_T_times_entropy": 61.9}, "the_same_rise_by_the_structures'_B3LYP-D4_kJ_per_mol": 76.5}, "rates": [{"celsius": 25, "barrier_by_ωB97M-V_kJ_per_mol": 87.0, "log10_of_the_rate_per_second_with_1_mol_per_L_of_etchant": {"ωB97M-V": -2.4, "PBE0-D3(BJ)": -0.6, "r²SCAN-D4": 1.3, "LC-ωPBE-D3(BJ)": -5.4, "ωB97M-V in C-PCM": -3.4}, "log10_of_the_dilute_rate_constant_from_the_separate_reactants_by_ωB97M-V_L_per_mol_s": -2.4}, {"celsius": 80, "barrier_by_ωB97M-V_kJ_per_mol": 98.4, "log10_of_the_rate_per_second_with_1_mol_per_L_of_etchant": {"ωB97M-V": -1.7, "PBE0-D3(BJ)": -0.1, "r²SCAN-D4": 1.5, "LC-ωPBE-D3(BJ)": -4.2, "ωB97M-V in C-PCM": -2.5}}], "net_reaction": {"about": "That bond's reaction with the neutral reagent, between separate molecules in the continuum with no explicit water, each at 1 mol/L but for water, which is pure. The path's own products may differ from these, as by taking up water. Against eight measured equilibria, ωB97M-V's net reactions are 28 kJ/mol (109%) too favourable for the four in which HF replaces a borate's OH, and 6 (47%) off on average for the rest.", "smiles": "CC(=O)OO + O[Si]([SiH3])([SiH3])[AsH2] >> CC(=O)O + O[Si]([SiH3])([AsH2])O[SiH3]", "free_energy_at_25_C_kJ_per_mol": {"ωB97M-V": -526.2, "PBE0-D3(BJ)": -495.9, "r²SCAN-D4": -503.7, "LC-ωPBE-D3(BJ)": -516.0, "CCSD(T)": -531.7, "ωB97M-V in C-PCM": -526.5}, "energy_without_thermal_terms_by_ωB97M-V_kJ_per_mol": -534.9}, "other_saddles_or_held_points": {"about": "These are the structures' own B3LYP-D4 energies, with no thermal terms, above the reactants' complex. None is on the paths above.", "list": [{"between": ["the reactants' complex", "the products' complex"], "is_a_saddle": true, "energy_kJ_per_mol": 73.9, "changing_bonds_ang": ["Si–Si 2.45", "Si–O 2.41", "Si–O 2.28", "O–O 1.70", "O–H 1.04", "O–H 1.54"]}]}, "starts_in_the_search": 7961, "series": ["Si(SiH₃)(OH)R–SiH₃, in which what changes is the group R on the centre", "Si(AsH₂)(SiH₃)(OH)–SiH₃ with each etchant"], "structures_ang": {"the separate cluster": ["O -0.604 0.955 -1.880", "Si -0.245 0.075 -0.496", "Si -0.533 1.563 1.290", "Si 1.954 -0.762 -0.576", "As -1.723 -1.800 -0.321", "H -0.540 0.503 -2.735", "H 0.369 2.744 1.198", "H -0.238 0.842 2.557", "H -1.940 2.046 1.335", "H 2.278 -1.454 0.701", "H 2.108 -1.738 -1.690", "H 2.938 0.335 -0.781", "H -1.033 -2.283 0.953", "H -2.791 -1.025 0.446"], "the reactants' complex": ["O 0.594 -1.393 0.849", "Si 0.444 -1.785 -0.776", "Si -1.162 -3.485 -0.910", "As -0.265 0.149 -1.994", "Si 2.531 -2.429 -1.646", "O -1.536 -0.971 2.296", "O -2.236 -0.176 1.335", "C -1.880 1.129 1.355", "C -2.672 1.912 0.356", "O -1.022 1.569 2.094", "O 1.786 2.483 -0.290", "O 0.135 3.990 1.336", "O 2.390 0.445 1.396", "H 1.288 -0.700 1.083", "H -0.777 -4.693 -0.130", "H -2.469 -2.991 -0.402", "H -1.322 -3.873 -2.336", "H -1.746 -0.204 -1.987", "H -0.002 -0.514 -3.342", "H 3.468 -1.273 -1.666", "H 3.143 -3.512 -0.829", "H 2.363 -2.922 -3.039", "H -0.684 -1.187 1.795", "H -3.186 2.727 0.888", "H -3.399 1.288 -0.176", "H -1.968 2.360 -0.361", "H 1.216 3.080 0.254", "H 1.170 2.046 -0.906", "H -0.327 3.211 1.715", "H 0.622 4.381 2.078", "H 3.284 0.135 1.186", "H 2.221 1.204 0.775"], "saddle 1": ["O -0.296 0.063 -2.258", "Si -0.616 1.253 -1.086", "Si -2.651 1.253 0.094", "As -1.260 3.127 -2.581", "Si 1.202 2.388 -0.126", "O -0.078 -0.478 0.145", "O -0.178 -0.045 1.504", "C -0.582 -1.005 2.352", "C -0.772 -0.450 3.731", "O -0.777 -2.162 2.023", "O 2.111 -1.556 -0.107", "O 2.138 -1.151 -2.663", "O 1.164 -3.821 0.781", "H -0.583 0.334 -3.144", "H -2.972 -0.013 0.805", "H -3.780 1.536 -0.837", "H -2.636 2.352 1.099", "H -0.087 2.959 -3.546", "H -2.209 2.296 -3.443", "H 0.687 3.423 0.814", "H 1.971 3.105 -1.182", "H 2.163 1.532 0.617", "H 1.163 -1.029 0.032", "H -1.855 -0.408 3.929", "H -0.317 -1.137 4.459", "H -0.348 0.556 3.832", "H 2.265 -1.493 -1.108", "H 1.880 -2.508 0.136", "H 1.283 -0.658 -2.599", "H 2.791 -0.498 -2.961", "H 0.784 -4.406 0.106", "H 0.396 -3.360 1.182"], "intermediate 1": ["O -0.202 -1.174 -1.434", "Si -1.414 -0.737 -0.294", "Si -2.743 1.144 -0.758", "As -3.173 -2.275 -1.406", "Si -1.748 -1.884 1.750", "O -0.125 0.181 0.666", "O 0.613 1.141 -0.163", "C 1.024 2.232 0.494", "C 0.574 2.452 1.899", "O 1.764 2.974 -0.142", "O 2.264 -0.999 1.351", "O 2.347 -1.044 -1.222", "O 3.098 1.295 -2.004", "H -0.525 -1.748 -2.146", "H -3.075 1.228 -2.210", "H -2.156 2.457 -0.364", "H -4.036 1.005 -0.029", "H -2.614 -2.162 -2.827", "H -2.431 -3.586 -1.140", "H -1.248 -1.231 2.993", "H -1.090 -3.220 1.667", "H -3.207 -2.122 1.933", "H 1.339 -0.655 1.321", "H 0.974 1.652 2.539", "H 0.937 3.427 2.244", "H -0.522 2.399 1.957", "H 2.205 -1.872 1.770", "H 2.444 -1.077 -0.203", "H 1.330 -1.088 -1.367", "H 2.664 -0.117 -1.528", "H 4.054 1.439 -1.925", "H 2.680 1.968 -1.420"], "saddle 2": ["O -0.204 -1.110 -1.625", "Si -1.405 -0.685 -0.468", "Si -2.682 1.216 -1.017", "As -3.052 -2.317 -1.521", "Si -1.714 -1.670 1.714", "O -0.188 0.119 0.553", "O 0.715 1.170 -0.233", "C 1.183 2.144 0.527", "C 0.684 2.297 1.928", "O 2.029 2.876 0.007", "O 2.199 -1.139 1.207", "O 2.348 -1.065 -1.361", "O 3.243 1.272 -1.968", "H -0.509 -1.637 -2.379", "H -4.081 1.048 -0.531", "H -2.762 1.399 -2.495", "H -2.166 2.491 -0.443", "H -2.567 -3.578 -0.808", "H -4.177 -2.080 -0.519", "H -1.051 -1.092 2.918", "H -1.280 -3.093 1.629", "H -3.178 -1.650 1.983", "H 1.289 -0.762 1.175", "H 0.987 1.421 2.521", "H 1.105 3.209 2.368", "H -0.414 2.330 1.936", "H 2.100 -2.025 1.590", "H 2.419 -1.155 -0.344", "H 1.335 -1.059 -1.529", "H 2.716 -0.136 -1.607", "H 4.207 1.344 -1.881", "H 2.869 1.920 -1.325"], "the products' complex": ["O -1.847 0.080 -0.331", "Si -0.912 1.028 -1.303", "Si -2.313 2.354 -2.637", "As 0.612 -0.334 -2.526", "Si 1.364 2.816 0.012", "O -0.041 2.038 -0.338", "O 1.603 -0.144 1.541", "C 2.056 -1.181 0.867", "C 3.458 -1.009 0.361", "O 1.383 -2.188 0.648", "O -2.108 -2.542 2.769", "O -1.299 -2.461 0.069", "O -0.870 -0.063 2.335", "H -1.657 -0.907 -0.246", "H -3.263 3.158 -1.818", "H -3.103 1.501 -3.565", "H -1.493 3.291 -3.451", "H 0.937 0.810 -3.484", "H -0.506 -0.867 -3.419", "H 1.334 4.163 -0.609", "H 2.523 2.065 -0.523", "H 1.478 2.963 1.480", "H -1.318 0.164 1.493", "H 3.903 -1.983 0.124", "H 4.075 -0.459 1.084", "H 3.404 -0.411 -0.564", "H -1.687 -3.221 3.319", "H 0.632 -0.233 1.839", "H -0.339 -2.381 0.272", "H -1.702 -2.602 0.952", "H -1.270 -0.925 2.589", "H -3.033 -2.517 3.061"]}, "run_times": ["search by a learned potential (OrbMol-v2) plus a model of solvation (32 atoms): 889 s on 32 vCPUs (AMD EPYC).", "convergence of saddles, with the descents to their ends, by B3LYP-D4 in C-PCM water, in PySCF, 3 runs (32 atoms): 1,004 to 1,483 s each on 16 vCPUs (AMD EPYC, Intel Xeon).", "relaxation of the lowest candidates by B3LYP-D4 in C-PCM water, in PySCF, 3 runs (32 atoms): 563 to 751 s each on 16 vCPUs (AMD EPYC, Intel Xeon).", "vibrations by B3LYP-D4 in C-PCM water, in PySCF, 5 runs (32 atoms): 883 to 1,387 s each on 32 vCPUs (AMD EPYC).", "def2-TZVPD single points in PySCF, in four functionals in SMD water, and in ωB97M-V also in C-PCM and a vacuum, 6 runs (32 atoms): 1,038 to 1,421 s each on 8 vCPUs (AMD EPYC, Intel Xeon).", "search by a learned potential (OrbMol-v2) plus a model of solvation, 3 runs (14 to 18 atoms): 17 to 634 s each on 16 vCPUs (AMD EPYC, Intel Xeon).", "relaxation of the lowest candidates by B3LYP-D4 in C-PCM water, in PySCF, 4 runs (8 to 18 atoms): 30 to 246 s each on 4 vCPUs (AMD EPYC).", "vibrations by B3LYP-D4 in C-PCM water, in PySCF, 3 runs (14 to 18 atoms): 140 to 214 s each on 16 vCPUs (AMD EPYC).", "search by a learned potential (OrbMol-v2) plus a model of solvation, 2 runs (8 to 9 atoms): 22 to 279 s each on 4 vCPUs (AMD EPYC).", "vibrations by B3LYP-D4 in C-PCM water, in PySCF, 2 runs (8 to 9 atoms): 50 to 58 s each on 4 vCPUs (AMD EPYC).", "relaxation of the lowest candidates by B3LYP-D4 in C-PCM water, in PySCF (15 atoms): 220 s on 8 vCPUs (Intel Xeon).", "def2-TZVPD single points in PySCF, in four functionals in SMD water, and in ωB97M-V also in C-PCM and a vacuum, 5 runs (8 to 18 atoms): 44 to 325 s each on 4 vCPUs (AMD EPYC)."]}